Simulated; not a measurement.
{"formula": "Sc2MgIn", "space_group": "Pmmm", "property": "plasma frequency and Fermi velocity", "method": {"name": "r²SCAN", "program": "The DFT code and BoltzTraP2 26.3.1", "known_error": "In our tests on 28 metals, its plasma frequencies missed the measured ones by 13% in the median and were mostly too high, most of all in the magnets Fe and FeSn, at 1.7 and 2.6 times the measured."}, "notes": ["BoltzTraP2 interpolated the bands from 9570 irreducible k-points. The sums over the Fermi surface are at 300 K, without spin–orbit coupling. The plasma frequency is Drude's, unscreened. All electrons are taken to have one mean free path λ, which isn't calculated. Correlations that make electrons heavier are left out.", "These are the figures of the magnetic order that is given, and can change much with that order."], "caution": "The crystal's structure or ground state is in some doubt; see the notes after the results.", "structure": {"cell": {"a": 3.255, "b": 4.33, "c": 6.437}, "sites": [["Sc", "2q", 0, 0, 0.2561], ["Mg", "1f", 0.5, 0.5, 0], ["In", "1h", 0.5, 0.5, 0.5]], "relaxed_in": "r²SCAN", "starting_structure": "a calculated one from the Alexandria database"}, "values": {"plasma_frequency_eV": 3.65, "rms_fermi_velocity_1e5_m_per_s": 4.0, "resistivity_times_mean_free_path_1e-16_ohm_m2": 16.4, "lowest_plasma_frequency_eV": 2.83, "highest_plasma_frequency_eV": 4.19, "resistivity_times_mean_free_path_along_best_axis_1e-16_ohm_m2": 12.8, "resistivity_times_mean_free_path_along_worst_axis_1e-16_ohm_m2": 24.7}, "ground_state": {"method": "r²SCAN", "program": "dft", "energy_above_hull_meV_per_atom": 43, "magnetic_order": "antiferromagnetic", "kind_of_order_is_decided_in_this_method": false}, "notes_on_the_results": {"notes": ["The plasma frequency is 4.19 eV along a, 3.79 along c and 2.83 along b, with a root mean square of 3.65. On their own k-mesh, these sums have 0.72 states per eV and atom at the Fermi level.", "The resistivity times λ is 12.8 × 10⁻¹⁶ Ω m² along a, 15.6 along c and 24.7 along b, with a harmonic mean of 16.4.", "The remaining notes are on the crystal's structure and ground state.", "The crystal lies 43 meV per atom above another structure of this formula, one from OQMD in space group Cmcm.", "The magnetic order is undecided, since the lowest states are too close to rank with confidence. DFT often gives a metal weak moments that the real one lacks, so this one's may not be real."]}, "run_times": {"this_property": ["r²SCAN single point with band energies, 19 runs (8 atoms, 1,120 k-points, spin-polarised): from 20 s (bands at 320 k-points) to 2.0 min (bands at 1,367 k-points) on 16 vCPUs, summing to 22 min.", "BoltzTraP2, band interpolation and Boltzmann transport, 4 runs (8 atoms, 14 bands): from 5 s (84 irreducible k-points) to 15 s (1,308 irreducible k-points) on 4 vCPUs (AMD EPYC), summing to 33 s.", "BoltzTraP2, band interpolation and Boltzmann transport, 2 runs (8 atoms, 14 bands): 53 s (3,448 irreducible k-points) and 6.1 min (9,570 irreducible k-points) on 32 vCPUs (AMD EPYC).", "Together these used 9.6 vCPU-hours."]}}